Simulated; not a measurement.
{"formula": "Bi4Cu3V2O14", "space_group": "P-1", "property": "effective masses", "method": {"name": "r²SCAN without spin–orbit coupling or phonons, as the bare bands' conductivity masses, averaged over each edge's carriers at 300 K", "program": "The DFT code and BoltzTraP2 26.3.1"}, "notes": ["A carrier's mass is the harmonic mean over directions.", "The distance to the next band is the least at one k-point, among the states within 0.1 eV of the edge.", "The moments are held in their order, which a real crystal may have lost at 300 K. Another order, even of nearly the same energy, can halve or double a heavy mass.", "Values are capped at 50 mₑ. A heavier mass is only rough, and the interpolation's noise can make it far too light.", "The remaining notes are on the crystal's structure and ground state.", "r²SCAN can choose the wrong magnetic order, or give one to a crystal that really has none."], "caution": "Some of these results are doubtful; see the notes after them.", "structure": {"cell": {"a": 5.308, "b": 8.069, "c": 7.974, "alpha": 105.24, "beta": 109.6, "gamma": 90.27}, "sites": [["Bi", "2i", 0.0936, 0.6988, 0.2054], ["Bi", "2i", 0.4122, 0.6389, 0.8457], ["Cu", "1a", 0, 0, 0], ["Cu", "2i", 0.4171, 0.0202, 0.7775], ["V", "2i", 0.1726, 0.2486, 0.4278], ["O", "2i", 0.1382, 0.8456, 0.6095], ["O", "2i", 0.1207, 0.4057, 0.3153], ["O", "2i", 0.2173, 0.1419, 0.9251], ["O", "2i", 0.2463, 0.4955, -0.0011], ["O", "2i", 0.2664, 0.8339, 0.0463], ["O", "2i", 0.3279, 0.3334, 0.6654], ["O", "2i", 0.3511, 0.0964, 0.3431]], "relaxed_in": "r²SCAN", "starting_structure": "a calculated one from the Alexandria database"}, "values": {"electron_mass_mₑ": 17, "electron_masses_by_direction_mₑ": {"along b": 7.9, "at 25° from [101]": 31, "at 10° from [10−1]": "over 50"}, "electron_density_of_states_mass_mₑ": 10, "effective_density_of_conduction_states_at_300_K_per_cm3": 8e+20, "distance_to_the_next_conduction_band_of_its_spin_eV": 0.0, "hole_mass_mₑ": 12, "hole_masses_by_direction_mₑ": {"along b": 4.1, "at 13° from a": "over 50", "at 13° from the normal to the ab plane": "over 50"}, "hole_density_of_states_mass_mₑ": 10, "effective_density_of_valence_states_at_300_K_per_cm3": 8.1e+20, "distance_to_the_next_valence_band_of_its_spin_eV": 0.2}, "ground_state": {"method": "r²SCAN", "program": "dft", "energy_above_hull_meV_per_atom": 0, "magnetic_order": "antiferromagnetic"}, "notes_on_the_results": {"notes": ["Electrons: 7.87 mₑ along b, 30.9 at 25° from [101] and 83 at 10° from [10−1], with a harmonic mean of 17.5. Their density-of-states mass, with all bands and valleys, is 10.0 mₑ. At the edge's own wavevector, the next band of its spin lies 0.10 eV higher. Among the states within 0.1 eV of the edge, that vertical distance falls to zero.", "Holes: 4.08 mₑ along b, 170 at 13° from a and 530 at 13° from the normal to the ab plane, with a harmonic mean of 11.9. Their density-of-states mass, with all bands and valleys, is 10.1 mₑ. At the edge's own wavevector, the next band of its spin lies 0.22 eV lower. Among the states within 0.1 eV of the edge, that vertical distance falls to about 0.20 eV.", "The gap of these bands, 1.38 eV, is well under HSE06's, 3.53, but HSE06 can overstate the gaps of such compounds, so either may be the nearer.", "The magnetic cell is twice as large as the crystal's primitive cell. That folds the bands, so the next band can be the same one, brought from another wavevector.", "The remaining notes are on the crystal's structure and ground state.", "The crystal's relaxation moved far from the starting structure.", "Without a U, the gap in r²SCAN of a compound with moments on an open d shell can be several times too narrow."], "on_the_method": {"known_error": "We have no test on magnets or on bands as narrow as its electrons' and holes', whose masses depend strongly on the functional, and whose real carriers often hop as small polarons."}}, "run_times": {"this_property": ["r²SCAN single point with band energies, 6 runs (46 atoms, 64 k-points, spin-polarised): from 94 s (bands at 51 k-points) to 4.2 min (bands at 160 k-points) on 16 vCPUs (AMD EPYC), summing to 20 min.", "BoltzTraP2, band interpolation and Boltzmann transport (46 atoms, 12 bands, 169 irreducible k-points): 4 s on 4 vCPUs (AMD EPYC).", "Together these used 5.4 vCPU-hours."]}}